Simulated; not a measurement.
{"formula": "Nb5N6", "space_group": "P6_3/mcm", "property": "phonon spectrum", "method": {"name": "harmonic phonons by finite displacements in r²SCAN", "program": "The DFT code for the forces and phonopy 4.13 for the interpolation, with our own scripts for the force constants and sums", "known_error": "In our tests on crystals that r²SCAN makes metals without moments, the entropy at 298 K was typically 2% from the measured one and at worst 13% too low (13 crystals), the highest optical frequency at Γ, without any longitudinal shift, typically 4% and at worst 14% (14), and the zone's boundary wasn't tested."}, "notes": ["The force constants are from frozen waves at 4 distinct wavevectors, on a superlattice that is at least 10 Å across.", "The electrons are smeared by 0.15 eV, which weakens any anomaly that comes from the Fermi surface.", "The sums over the modes are given whether or not the crystal survives to each temperature, and leave out anharmonicity, thermal expansion and the electrons' part.", "The k-points can move a metal's low modes far: in our tests a denser mesh raised one by half in one metal, and made a large imaginary one real in another.", "An instability that the Fermi surface causes between the calculated wavevectors could be missed, as could a weak one to a uniform strain.", "The Debye temperature is that of a Debye spectrum with the same mean frequency, and can lie far from the usual one, which rests on the sound waves.", "The dispersion's lines are in the reciprocal axes of the conventional cell, and run from Γ up to the wave that doubles the primitive cell. A point with * is interpolated, which is least sure for the lowest branches, and can make a real mode imaginary."], "values": {"has_imaginary_modes": false, "highest_frequency_cm-1": 666, "optical_frequencies_at_gamma_cm-1": [110, 110, 119, 119, 124, 126, 145, 145, 184, 184, 185, 185, 206, 236, 244, 244, 246, 246, 250, 254, 261, 289, 289, 292, 294, 294, 296, 429, 429, 470, 470, 488, 488, 491, 491, 499, 510, 511, 511, 523, 523, 537, 541, 542, 542, 542, 573, 573, 573, 580, 581, 581, 586, 588, 588, 590, 590, 602, 633, 633, 635, 647, 666], "frequencies_at_zone_boundary_cm-1": {"A": [69, 69, 69, 69, 126, 126, 130, 130, 140, 140, 140, 140, 185, 185, 185, 185, 245, 245, 245, 245, 247, 247, 252, 252, 291, 291, 291, 291, 294, 294, 450, 450, 450, 450, 491, 491, 491, 491, 500, 500, 517, 517, 517, 517, 543, 543, 551, 551, 555, 555, 555, 555, 577, 577, 579, 579, 579, 579, 619, 619, 619, 619, 631, 631, 655, 655], "M": [107, 108, 118, 123, 139, 142, 142, 153, 183, 183, 183, 189, 197, 200, 206, 211, 213, 214, 225, 226, 237, 239, 241, 249, 260, 264, 269, 276, 308, 317, 457, 458, 461, 479, 490, 491, 496, 504, 509, 509, 515, 516, 520, 520, 524, 538, 543, 548, 552, 558, 560, 565, 570, 572, 578, 579, 596, 597, 601, 605, 609, 621, 624, 634, 639, 642], "L": [108, 108, 124, 124, 135, 135, 156, 156, 170, 170, 189, 189, 200, 200, 207, 207, 220, 220, 221, 221, 238, 238, 243, 243, 268, 268, 268, 268, 312, 312, 463, 463, 468, 468, 481, 481, 502, 502, 509, 509, 520, 520, 532, 532, 532, 532, 538, 538, 549, 549, 555, 555, 564, 564, 584, 584, 607, 607, 607, 607, 615, 615, 622, 622, 635, 635]}, "dispersion_cm-1": {"(ζ, 0, 0)": {"ζ = 0": [0, 0, 0, 110, 110, 119, 119, 124, 126, 145, 145, 184, 184, 185, 185, 206, 236, 244, 244, 246, 246, 250, 254, 261, 289, 289, 292, 294, 294, 296, 429, 429, 470, 470, 488, 488, 491, 491, 499, 510, 511, 511, 523, 523, 537, 541, 542, 542, 542, 573, 573, 573, 580, 581, 581, 586, 588, 588, 590, 590, 602, 633, 633, 635, 647, 666], "ζ = 1/4*": [80, 82, 104, 118, 126, 126, 132, 149, 153, 169, 171, 174, 178, 187, 189, 209, 223, 234, 235, 236, 241, 242, 242, 247, 265, 274, 294, 296, 304, 309, 441, 441, 469, 482, 486, 490, 498, 499, 504, 507, 511, 515, 522, 523, 534, 535, 539, 542, 553, 561, 562, 571, 573, 573, 580, 583, 587, 593, 595, 597, 605, 634, 635, 636, 640, 652], "ζ = 1/2": [107, 108, 118, 123, 139, 142, 142, 153, 183, 183, 183, 189, 197, 200, 206, 211, 213, 214, 225, 226, 237, 239, 241, 249, 260, 264, 269, 276, 308, 317, 457, 458, 461, 479, 490, 491, 496, 504, 509, 509, 515, 516, 520, 520, 524, 538, 543, 548, 552, 558, 560, 565, 570, 572, 578, 579, 596, 597, 601, 605, 609, 621, 624, 634, 639, 642]}, "(ζ, ζ, 0)": {"ζ = 0": [0, 0, 0, 110, 110, 119, 119, 124, 126, 145, 145, 184, 184, 185, 185, 206, 236, 244, 244, 246, 246, 250, 254, 261, 289, 289, 292, 294, 294, 296, 429, 429, 470, 470, 488, 488, 491, 491, 499, 510, 511, 511, 523, 523, 537, 541, 542, 542, 542, 573, 573, 573, 580, 581, 581, 586, 588, 588, 590, 590, 602, 633, 633, 635, 647, 666], "ζ = 1/3*": [111, 118, 118, 119, 146, 146, 160, 160, 170, 175, 175, 198, 199, 203, 217, 217, 218, 218, 223, 223, 224, 224, 230, 248, 276, 276, 285, 290, 292, 292, 461, 464, 464, 486, 486, 488, 488, 492, 509, 509, 511, 519, 519, 520, 532, 537, 544, 544, 550, 561, 561, 564, 564, 574, 575, 593, 593, 601, 601, 610, 615, 615, 617, 628, 628, 653], "ζ = 1/2": [107, 108, 118, 123, 139, 142, 142, 153, 183, 183, 183, 189, 197, 200, 206, 211, 213, 214, 225, 226, 237, 239, 241, 249, 260, 264, 269, 276, 308, 317, 457, 458, 461, 479, 490, 491, 496, 504, 509, 509, 515, 516, 520, 520, 524, 538, 543, 548, 552, 558, 560, 565, 570, 572, 578, 579, 596, 597, 601, 605, 609, 621, 624, 634, 639, 642]}, "(0, 0, ζ)": {"ζ = 0": [0, 0, 0, 110, 110, 119, 119, 124, 126, 145, 145, 184, 184, 185, 185, 206, 236, 244, 244, 246, 246, 250, 254, 261, 289, 289, 292, 294, 294, 296, 429, 429, 470, 470, 488, 488, 491, 491, 499, 510, 511, 511, 523, 523, 537, 541, 542, 542, 542, 573, 573, 573, 580, 581, 581, 586, 588, 588, 590, 590, 602, 633, 633, 635, 647, 666], "ζ = 1/4*": [37, 37, 66, 95, 95, 124, 126, 130, 130, 144, 144, 183, 185, 185, 185, 185, 238, 245, 245, 246, 246, 251, 254, 258, 290, 290, 293, 293, 293, 296, 435, 435, 463, 463, 490, 490, 491, 491, 498, 506, 513, 513, 521, 521, 541, 542, 543, 545, 545, 567, 571, 571, 574, 575, 575, 581, 581, 582, 606, 606, 614, 629, 629, 643, 643, 664], "ζ = 1/2": [69, 69, 69, 69, 126, 126, 130, 130, 140, 140, 140, 140, 185, 185, 185, 185, 245, 245, 245, 245, 247, 247, 252, 252, 291, 291, 291, 291, 294, 294, 450, 450, 450, 450, 491, 491, 491, 491, 500, 500, 517, 517, 517, 517, 543, 543, 551, 551, 555, 555, 555, 555, 577, 577, 579, 579, 579, 579, 619, 619, 619, 619, 631, 631, 655, 655]}}, "density_of_states": {"bin_width_cm-1": 40, "percent_of_modes": [0, 1, 5, 7, 9, 11, 7, 6, 0, 0, 0, 6, 12, 14, 11, 10, 2]}, "mean_frequency_cm-1": 391, "mean_frequency_by_element_cm-1": {"Nb": 221, "N": 533}, "debye_temperature_of_the_mean_frequency_K": 751, "widest_gap_cm-1": 112, "branch_groups": [{"branches": 30, "range_cm-1": [0, 317], "kinetic_energy_percent": {"Nb": 94}}, {"branches": 36, "range_cm-1": [429, 666], "kinetic_energy_percent": {"N": 95}}], "zero_point_energy_meV_per_atom": 72.8, "vibrational_free_energy_meV_per_atom": {"50 K": 73, "100 K": 72, "200 K": 65, "298 K": 51, "600 K": -25, "1000 K": -182}, "vibrational_entropy_J_per_K_mol_atoms": {"50 K": 0.6, "100 K": 3.3, "200 K": 10.1, "298 K": 16.5, "600 K": 31.2, "1000 K": 43.3}, "isochoric_heat_capacity_J_per_K_mol_atoms": {"50 K": 1.9, "100 K": 6.4, "200 K": 13.8, "298 K": 18.2, "600 K": 22.9, "1000 K": 24.2}, "isochoric_specific_heat_at_298_K_J_per_g_K": 0.366, "mean_on_site_force_constant_N_per_m": {"Nb": 318, "N": 242}, "rms_displacement_along_one_axis_at_298_K_Å": {"Nb": 0.053, "N": 0.06}, "rms_displacement_along_one_axis_at_0_K_Å": {"Nb": 0.031, "N": 0.049}, "rms_displacement_by_axis_at_298_K_Å": {"Nb": {"c": 0.053, "perpendicular to c": 0.053}, "N": {"c": 0.06, "perpendicular to c": 0.06}}}, "structure": {"cell": {"a": 5.21, "c": 10.405}, "sites": [["Nb", "4d", "1/3", "2/3", 0], ["Nb", "6g", 0.3244, 0, 0.25], ["N", "12k", 0.3414, 0, 0.6221]], "relaxed_in": "r²SCAN", "starting_structure": "a measured one from the Crystallography Open Database"}, "ground_state": {"method": "r²SCAN", "program": "dft", "energy_above_hull_meV_per_atom": 0, "magnetic_order": "none"}, "notes_on_the_results": {"notes": ["The zone's boundary is listed only where a wave doubles the cell. The softest mode there has 87% of its kinetic energy on Nb and 13% on N, and moves the atoms mostly perpendicular to c. Nb moves furthest."]}, "run_times": {"this_property": ["r²SCAN single point (22 atoms, 192 k-points): 11 s on 4 vCPUs (AMD EPYC).", "r²SCAN single point, 32 runs: from 16 s (22 atoms, 192 k-points) to 1.8 min (44 atoms, 96 k-points) on 16 vCPUs, summing to 26 min.", "phonopy, phonon spectrum and thermal properties from given force constants (22 atoms): 2 s on 4 vCPUs (Intel Xeon).", "phonopy, phonon density of states from given force constants (22 atoms): 1 s on 4 vCPUs (Intel Xeon).", "phonopy, phonon dispersion from given force constants (22 atoms): 1 s on 4 vCPUs (Intel Xeon).", "Together these used 6.8 vCPU-hours."]}}